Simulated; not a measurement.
{"formula": "Sr8CuAu2", "space_group": "C2/m", "property": "relaxed structure and formation energy", "method": {"name": "r²SCAN", "program": "dft", "known_error": "On alloys and other crystals with few anions or none in our tests, it missed measured formation enthalpies by 0.05 eV per atom and volumes by 1.5% on average. Its competing phases and elements may have used any of our builds. Put on one zero, their energies agreed within 0.13 meV per atom in nine of ten, but about one magnetic run in fifty ended in another state."}, "notes": ["A learned potential took the relaxation's first steps, and DFT finished it. No distortion of lower symmetry was looked for, except any that an order of spins or orbitals brings, so the crystal may be unstable against one.", "The values with spin–orbit coupling rest on a further run, with no atom moved. All the others leave it out.", "The hull is built from a list of measured and predicted phases of these elements, in the same method. Most of those were relaxed by a learned potential and then loosely by DFT, which in a few left the potential's cell as it was.", "In our tests the cohesive energies of 22 transition metals missed by 0.4 eV per atom on average, and a compound carries its elements' errors in proportion.", "The states at the Fermi level are averaged over about 0.1 eV.", "A label such as Sr1 counts that element's sites, in the structure's order.", "The formation energy is relative to fcc Sr (ferromagnetic in r²SCAN, unlike the real metal; the moments lower that metal by about 8 meV per Sr atom), fcc Cu and fcc Au.", "Our list of phases has no other structure of this formula, so none was compared."], "structure": {"cell": {"a": 13.49, "b": 9.695, "c": 7.524, "beta": 107.7}, "sites": [["Sr", "4i", 0.1351, 0, 0.7462], ["Sr", "4i", 0.4227, 0, 0.2334], ["Sr", "8j", 0.1472, 0.2075, 0.2542], ["Cu", "2a", 0, 0, 0], ["Au", "4i", 0.3125, 0, 0.5486]], "relaxed_in": "r²SCAN", "before_relaxation": {"source": "a calculated one from the Alexandria database", "space_group": "C2/m", "cell": {"a": 13.584, "b": 9.774, "c": 7.478, "beta": 107.71}, "sites": [["Sr", "4i", 0.1338, 0, 0.7431], ["Sr", "4i", 0.4218, 0, 0.2279], ["Sr", "8j", 0.1483, 0.2065, 0.2508], ["Cu", "2a", 0, 0, 0], ["Au", "4i", 0.3143, 0, 0.551]]}}, "values": {"formation_energy_eV_per_atom": -0.295, "energy_above_hull_meV_per_atom": 45, "cohesive_energy_eV_per_atom": 2.58, "band_gap_eV": 0.0, "states_at_fermi_level_per_eV_per_atom": 0.84, "unenhanced_sommerfeld_coefficient_mJ_per_K2_per_mol_of_atoms": 1.97, "density_g_per_cm3": 4.1, "volume_Å3_per_atom": 42.61, "magnetic_order": "none", "formation_energy_with_spin_orbit_eV_per_atom": -0.299, "band_gap_with_spin_orbit_eV": 0.0, "states_at_fermi_level_with_spin_orbit_per_eV_per_atom": 0.85, "dimensions_of_bonding": 3, "is_polar": false, "nearest_neighbours_Å": {"Sr–Cu": 3.01, "Sr–Au": 3.16}, "neighbours": {"Sr1": "1 Cu at 3.01 Å and 1 Au at 3.18 Å (Cu–Sr–Au 169°)", "Sr2": "2 Au at 3.16 and 3.45 Å (107° apart) and 1 Sr at 3.92 Å", "Sr3": "1 Cu at 3.06 Å and 2 Au at 3.17 and 3.31 Å", "Cu": "6 Sr (2 at 3.01 and 4 at 3.06 Å) [octahedron, angles 82 to 98°]", "Au": "7 Sr at 3.16 to 3.45 Å"}, "lowest_mixture_of_other_formulas": [{"formula": "Sr5Au2", "space_group": "C2/c", "share_of_atoms": 0.636, "formation_energy_eV_per_atom": -0.513, "structure_is_by_analogy": true}, {"formula": "SrCu", "space_group": "P6_3/mmc", "share_of_atoms": 0.182, "formation_energy_eV_per_atom": -0.076, "structure_is_from": "the Materials Project"}, {"formula": "Sr", "share_of_atoms": 0.182}], "energy_above_that_mixture_meV_per_atom": 45}, "notes_on_the_results": {"notes": ["The relaxation ended with a net 0.23 μB in its cell of 11 atoms, which counts as only a trace, so the final run had no spin."]}, "run_times": {"relaxation_and_ground_state": ["The learned potential PET-MAD, first guess at the structure, which DFT may not use (11 atoms): 10 s on 4 vCPUs (Intel Xeon).", "r²SCAN single point, 2 runs (11 atoms): 19 s (75 k-points, light settings) and 57 s (24 k-points, spin-polarised) on 4 vCPUs (AMD EPYC).", "r²SCAN single point (11 atoms, 75 k-points, spin-polarised, light settings): 21 s on 16 vCPUs (AMD EPYC).", "r²SCAN relaxation, 2 runs (11 atoms): 21 s (196 k-points, 3 steps) and 99 s (105 k-points, spin-polarised, 5 steps) on 16 vCPUs (AMD EPYC).", "r²SCAN single point with band energies (11 atoms, 105 k-points, bands at 151 k-points): 25 s on 16 vCPUs (AMD EPYC).", "r²SCAN single point with density of states (11 atoms, 45 k-points, 360-point k-mesh for the density of states): 14 s on 16 vCPUs (AMD EPYC).", "r²SCAN+SOC single point with density of states (11 atoms, 45 k-points, 360-point k-mesh for the density of states): 57 s on 16 vCPUs (AMD EPYC).", "Together these used 69 vCPU-minutes."]}}